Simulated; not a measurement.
{"formula": "MgNiIr4Ga2", "space_group": "P4/mmm", "property": "electric field gradients and quadrupole couplings", "method": {"name": "r²SCAN", "program": "dft", "known_error": "In our tests on 74 crystals, none a known magnet or with a U, 83 quadrupole couplings lay typically 10% from the measured ones, but small ones can be far off, and in four salts with nearly degenerate d orbitals Fe's Mössbauer splittings were mostly 1.6 to 3 times too large."}, "notes": ["Spin–orbit coupling is left out, which can move the gradients at and beside Ir. In our tests it moved some heavy elements' by next to nothing, and Bi's in Bi₂Se₃ by over half.", "The gradients are those of the magnetic state, whose order, uneven filling of the orbitals or slight distortion can give a site a gradient or an asymmetry that the structure's symmetry forbids.", "The remaining notes are on the crystal's structure and ground state.", "r²SCAN can give a metal moments that are too large, or that the real one lacks, and can choose the wrong order."], "caution": "Some of these results are doubtful; see the notes after them.", "structure": {"cell": {"a": 4.252, "c": 6.024}, "sites": [["Mg", "1a", 0, 0, 0], ["Ni", "1d", 0.5, 0.5, 0.5], ["Ir", "4i", 0, 0.5, 0.2597], ["Ga", "1b", 0, 0, 0.5], ["Ga", "1c", 0.5, 0.5, 0]], "relaxed_in": "r²SCAN", "starting_structure": "a calculated one from the Open Quantum Materials Database"}, "values": {"sites": null}, "ground_state": {"method": "r²SCAN", "program": "dft", "energy_above_hull_meV_per_atom": 27, "magnetic_order": "ferromagnetic"}, "notes_on_the_results": {"notes": ["The gradients are for atoms at rest. Vzz is the tensor's principal value of largest size, in 10²¹ V/m², and η its asymmetry. C_Q is the size of eQVzz/h, for ¹⁹¹Ir, which has spin 3/2 and Q = +816 mb (Stone, IAEA, INDC(NDS)-0833, 2021). A site's number counts its element's sites in the structure's order. None is given as a value, since a gradient at Ir didn't settle.", "The gradient at Ir didn't settle, since its Vzz of about +0.19 changes by 0.17 on a coarser mesh of k-points.", "Vzz at other sites: Mg −0.10, Ni +1.66, Ga1 −0.61, Ga2 +0.75.", "At another element's site that isn't called unsure, a coarser mesh of k-points may change the gradient by up to a quarter, or by 0.04 × 10²¹ V/m² where it is small."]}, "run_times": {"this_property": ["r²SCAN single point with electric field gradients, 2 runs (8 atoms, spin-polarised, 800 eV cutoff): 1.8 min (1,694 k-points) and 3.3 min (3,528 k-points) on 16 vCPUs (AMD EPYC)."]}}